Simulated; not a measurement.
{"formula": "YCuZnAs2", "space_group": "P3m1", "property": "infrared spectrum", "method": {"name": "r²SCAN, from the harmonic vibrations at Γ and the Born charges", "program": "dft", "known_error": "In our tests of r²SCAN on 200 measured infrared and Raman lines of 41 crystals, half of the frequencies were within 1.6% and nine in ten within 7%, soft ones worst, but no intensity was compared with a measurement."}, "notes": ["By symmetry, the optical modes are 4A1 + 4E, seen in both Raman and infrared spectra.", "Only a few kinds of bond are examined in naming a mode's motion, so it may also stretch others.", "The lines are at their harmonic, transverse frequencies. Stability away from Γ wasn't calculated. Intensities are areas, averaged over directions and for a mole of the formula as it's written. A relative one has the largest as 100. Brackets give the direction of the field that is absorbed. Only the main shares of the kinetic energy are given."], "caution": "Some of these results are doubtful; see the notes after them.", "structure": {"cell": {"a": 4.092, "c": 6.717}, "sites": [["Y", "1a", 0, 0, 0], ["Cu", "1b", "1/3", "2/3", 0.3427], ["Zn", "1c", "2/3", "1/3", 0.6059], ["As", "1b", "1/3", "2/3", 0.731], ["As", "1c", "2/3", "1/3", 0.2377]], "relaxed_in": "r²SCAN", "starting_structure": "a calculated one from the Materials Project"}, "values": {"infrared_active_lines": 8, "strongest_line_cm-1": null}, "ground_state": {"method": "r²SCAN", "program": "dft", "energy_above_hull_meV_per_atom": 9, "magnetic_order": "none"}, "notes_on_the_results": {"notes": ["In r²SCAN the gap is only 0.20 eV, under the 0.3 eV that we ask of an infrared spectrum. So the spectrum's numbers are only as calculated, and none but the number of lines counts as a value.", "The Born charges, as means over directions and each element's atoms, are 4.18 for Y, 0.57 for Cu, 2.25 for Zn and −3.50 for As.", "The remaining notes are on the crystal's structure and ground state.", "In r²SCAN, a gap as narrow as this crystal's is often half the real one, or less."]}, "run_times": {"this_property": ["r²SCAN DFPT Γ-point phonons, permittivity and Born charges with their ground state (5 atoms, 450 k-points, 1,536-point k-mesh for the density and further k-points of its own for the field's response): 1.7 min on 16 vCPUs (AMD EPYC)."]}}